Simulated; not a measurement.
{"formula": "AgBeF3", "space_group": "C2/c", "property": "Bader charges", "method": {"name": "r²SCAN, with Bader's analysis of the density", "program": "our DFT code", "known_error": "In our tests on over 100 crystals, our DFT code's and VASP's mean charges of an element differed by 0.01 e in the median, and by about 0.3 e at most, in perchlorates, where our DFT code's match a calculation with all the electrons."}, "notes": ["Sites are numbered by element in the order of the structure's list, and are given only where an element's atoms differ by 0.05 e or more.", "A Bader charge is not an oxidation state: in a salt it's usually smaller, and in an alloy it also counts how the atoms share the space.", "Our own script averages the atoms' charges, and gives any maximum of the density on a bond between two like atoms of a non-metal or metalloid to those atoms.", "The remaining notes are on the crystal's structure and ground state.", "r²SCAN puts Cu's and Ag's filled d levels too high, so such a compound's gap is typically 1 to 2 eV too narrow, and can close."], "values": {"mean_charges_e": {"Ag": 0.81, "Be": 1.78, "F": -0.86}, "charges_of_unlike_sites_e": {"F1": -0.85, "F2": -0.85, "F3": -0.9}, "mean_basin_volumes_Å3": {"Ag": 18.1, "Be": 1.3, "F": 14.0}}, "structure": {"cell": {"a": 10.107, "b": 10.256, "c": 4.756, "beta": 93.52}, "sites": [["Ag", "4e", 0, 0.1049, 0.25], ["Ag", "4e", 0, 0.7086, 0.25], ["Be", "8f", 0.209, 0.4192, 0.2747], ["F", "8f", 0.1402, 0.0903, 0.7184], ["F", "8f", 0.1372, 0.296, 0.1841], ["F", "8f", 0.163, 0.4627, 0.5736]], "relaxed_in": "r²SCAN", "starting_structure": "a calculated one from the Open Quantum Materials Database"}, "ground_state": {"method": "r²SCAN", "program": "our DFT code", "energy_above_hull_meV_per_atom": 9, "magnetic_order": "none"}, "run_times": {"this_property": ["Our DFT code, r²SCAN single point with Bader charges (20 atoms, 168 k-points): 6 s on 16 vCPUs (Intel Xeon)."]}}